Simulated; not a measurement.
{"formula": "CdBeS2", "space_group": "I-42d", "property": "point defect", "of": {"defect": "Cd on S's site"}, "method": {"name": "r²SCAN supercell at one k-point, searched from several starting structures in PBEsol, corrected for its size, and set against HSE06's band edges", "program": "VASP 6.6.1, with our DFT code for the band edges and the permittivity, and pydefect 0.10.1 for the correction"}, "notes": ["Charges from +2 to −4 were calculated, in a supercell of 48 atoms whose images lie 10.0 Å apart. There, at one mean-value k-point, away from Γ, VASP relaxed 22 defect structures with PBEsol, and then, with r²SCAN, the best at each charge that the defect held. A relaxation stops, often at its first step in the second functional, once it is predicted to gain under 4 meV more in the first or 8 meV in the second, and that gain is counted. One that runs out of steps may have up to 50 meV left. The size correction (after Kumagai and Oba) uses a static permittivity of 8.9 to 9.0 by axis.", "The remaining notes are on the crystal's structure and ground state.", "The gap in r²SCAN is typically 20 to 30% too narrow, by our tests."], "caution": "Some of these results are doubtful; see the notes after them.", "structure": {"cell": {"a": 5.47, "c": 10.183}, "sites": [["Cd", "4a", 0, 0, 0], ["Be", "4b", 0, 0, 0.5], ["S", "8d", 0.3137, 0.25, 0.125]], "relaxed_in": "r²SCAN", "starting_structure": "a calculated one from the Alexandria database"}, "values": {"host_band_gap_eV": 3.52, "stable_charges": [2, 1, 0, -1, -2], "transition_levels": [{"charges": "+2/+1", "above_valence_band_eV": 2.19, "below_conduction_band_eV": 1.34}, {"charges": "+1/0", "above_valence_band_eV": 2.52, "below_conduction_band_eV": 1.01}, {"charges": "0/-1", "above_valence_band_eV": 3.26, "below_conduction_band_eV": 0.27}, {"charges": "-1/-2", "above_valence_band_eV": 3.48, "below_conduction_band_eV": 0.05}], "formation_energy_with_fermi_level_at_valence_band_top_eV": {"+2": -1.15, "+1": 1.04, "0": 3.55, "-1": 6.81, "-2": 10.29, "-3": 14.49}, "formation_energy_with_fermi_level_in_mid_gap_eV": 2.38, "growth_for_these_energies": {"favours_the_defect": "most", "chemical_potentials_from_elements_at_0_K_eV": {"Cd": 0.0, "S": -1.62}, "in_equilibrium_with": ["the phases into which the crystal would decompose, in its place", "elemental Cd", "solid CdS from the Materials Project"]}, "opposite_growth": {"chemical_potentials_from_elements_at_0_K_eV": {"Cd": -1.62, "S": 0.0}, "in_equilibrium_with": ["the phases into which the crystal would decompose, in its place", "elemental S", "solid CdS from the Materials Project"], "adds_to_formation_energy_eV": 3.24}, "unpaired_electrons": {"+2": 0, "+1": 1, "0": 0, "-1": 1, "-2": 0}, "capture_of_a_carrier": {"charge_before": 1, "captures": "hole", "zero_phonon_line_eV": 2.19, "relaxation_energy_eV": 0.56, "mean_phonon_energy_meV": 36, "huang_rhys_factor": null, "classical_barrier_to_nonradiative_capture_eV": 1.19, "emission_peak_if_radiative_eV": 1.63, "emission_width_at_300_K_eV": 0.43}}, "ground_state": {"method": "r²SCAN", "program": "our DFT code", "energy_above_hull_meV_per_atom": 36, "magnetic_order": "none"}, "notes_on_the_results": {"notes": ["Aligned by the mean electrostatic potential, HSE06's valence-band top lies 0.42 eV below r²SCAN's, and its conduction-band bottom 0.13 eV above r²SCAN's, whose gap is 2.98 eV with the supercell's settings. Unless it is said below, a deep level stays put while those edges move, so its depth changes by that edge's shift.", "At a charge of −2, it has 2 Be at 2.38 Å and 3 Cd at 2.67 to 2.81 Å, where S had 2 Be at 2.13 Å and 2 Cd at 2.54 Å, and lies 0.4 Å off the site, and one Cd atom has moved 1.3 Å towards the defect's site. At a charge of −1, with one unpaired electron and 70% of the atoms' spin on two Be and one Cd, it has 2 Be at 2.33 to 2.35 Å and 2 Cd at 2.77 Å, where S had 2 Be at 2.13 Å and 2 Cd at 2.54 Å, and lies 0.5 Å off the site. At a charge of 0, it has 2 Be at 2.39 to 2.51 Å and 2 Cd at 2.79 Å, where S had 2 Be at 2.13 Å and 2 Cd at 2.54 Å, and lies 0.4 Å off the site. At a charge of +1, with one unpaired electron and 38% of the atoms' spin on two Cd, it has 2 Be at 2.48 to 2.59 Å and 2 Cd at 2.82 Å, where S had 2 Be at 2.13 Å and 2 Cd at 2.54 Å, and lies 0.5 Å off the site. At a charge of +2, it has 2 Be at 2.69 Å, 2 Cd at 2.87 Å and 1 S at 3.19 Å, where S had 2 Be at 2.13 Å and 2 Cd at 2.54 Å.", "These energies put the crystal 36 meV per atom above its competing phases of other formulas, so it is taken as level with them, which narrows the chemical potentials' range or fixes them.", "At a charge of +1 the defect can capture a hole from the valence-band top, which frees 2.19 eV. The atoms then move, by 6.9 amu^½ Å in mass-weighted distance, and give 0.56 eV to phonons, so the emission peaks at 1.63 eV. Of that relaxation, 0.16 eV is the correction for the cell's size, mostly for the ions' polarisation beyond it. The motion and its forces are only those within the cell. By the forces that set off that motion, the phonons' mean energy is 36 meV, and so the Huang–Rhys factor is 15. That makes the band 0.33 eV wide at half its height in the cold, and 0.43 eV at 300 K. The two states' parabolas cross 1.2 eV up, which is the classical barrier to capture without light. Any error in HSE06's gap passes into these energies. Stiff modes rule the phonons' mean energy, and far softer ones the atoms' motion, so that Huang–Rhys factor can't be trusted. In our tests in GaN, this method's emission peaks were 0.15 to 0.9 eV too low.", "That near the conduction-band bottom, and at so high a charge, (−1/−2) may not lie in the gap at all, given the error of the correction for the cell's size.", "With the Fermi level at the valence-band top, the formation energy is 18.97 eV at a charge of −4. By these runs that charge is never stable, and in a larger cell the defect may not keep it.", "With the Fermi level less than 0.57 eV above the valence-band top its energy is below zero, so it would form until it had pushed the Fermi level back.", "At a charge of −3, where it isn't stable, the last carriers may be the band's own, which only so small a cell holds near the defect. The size correction reaches 1.8 eV, so the energy at a charge of −3 is less sure. The level (−1/−2) lies inside r²SCAN's own conduction band, and would leave the gap if it moved with that edge to HSE06's. The charge −1 is stable by only 0.11 eV, which is within this method's error, so it may not be stable at all. Only the nearest neighbours are listed, so longer bonds may be left out. HSE06 often makes so wide a gap too narrow, by a few tenths of an eV or, in the widest, by over 2 eV, so levels may lie further from one edge or both than is given, and one just inside the true gap may be missed. The edges' error also passes into the formation energies of charged states, and of those with a shallow or localised carrier."], "on_the_method": {"known_error": "This sort of defect wasn't checked systematically, but donors' levels deeper than 0.1 eV were 0.4 eV from measured ones on average, and anion vacancies' 0.6 eV; formation energies were 0.5 eV off for Schottky and Frenkel pairs, nearly all in halides, and a like calculation of neutral oxygen vacancies was 0.8 eV off."}}, "run_times": {"this_property": ["Our DFT code, r²SCAN single point (8 atoms, 75 k-points): 7 s on 4 vCPUs (Intel Xeon).", "Our DFT code, HSE06 single point (8 atoms, 75 k-points): 28 s on 16 vCPUs (Intel Xeon).", "Our DFT code, r²SCAN single point with band energies (8 atoms, 147 k-points, bands at 4 k-points): 8 s on 4 vCPUs (Intel Xeon).", "Our DFT code, r²SCAN DFPT Γ-point phonons, permittivity and Born charges with their ground state (8 atoms, 5×5×5 k-mesh, further k-points of its own for the field's response): 19 s on 16 vCPUs (AMD EPYC).", "pydefect, finite-size charge corrections, 26 runs: 2 to 4 s each on 4 vCPUs (Intel Xeon), summing to 64 s.", "Its runs, timed or not, include those on the perfect crystal, and any on an element, but not those behind its hull of competing phases."]}}